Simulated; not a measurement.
{"formula": "Cs2MoO4", "space_group": "Pnma", "property": "phonon spectrum", "method": {"name": "harmonic phonons by finite displacements in r²SCAN", "program": "The DFT code for the forces and phonopy 4.13 for the interpolation, with our own scripts for the force constants and sums", "known_error": "In our tests of r²SCAN on insulators without moments, the highest optical frequency at Γ, without any longitudinal shift, was typically 1.3% from the measured one (91 crystals) and the entropy at 298 K 1.2% (62), with nine in ten within about 6 and 4%, but one soft polar mode was 30% too low."}, "notes": ["The force constants are from frozen waves at 8 distinct wavevectors, on a superlattice that is at least 13 Å across.", "The LO–TO splitting is from Born charges and ε∞ found by perturbation theory with r²SCAN.", "The optical frequencies at Γ are without the shift of the longitudinal modes.", "The sums over the modes are given whether or not the crystal survives to each temperature, and leave out anharmonicity and thermal expansion.", "An instability between the calculated wavevectors could be missed, as could a weak one to a uniform strain.", "The Debye temperature is that of a Debye spectrum with the same mean frequency, and can lie far from the usual one, which rests on the sound waves.", "The dispersion's lines are in the reciprocal axes of the conventional cell, and run from Γ up to the wave that doubles the primitive cell. A point with * is interpolated, which is least sure for the lowest branches, and can make a real mode imaginary. At ζ = 0 the longitudinal modes have their shift for that direction.", "Wavevectors q are in the reciprocal axes of the conventional cell.", "The remaining notes are on the crystal's structure and ground state.", "In a wide-gap oxide of Ti, V, Nb, Ta, Mo or W, the gap in r²SCAN is typically 0 to 15% below the measured edge of absorption, by our tests."], "values": {"has_imaginary_modes": false, "highest_frequency_cm-1": 908, "optical_frequencies_at_gamma_cm-1": [20, 23, 33, 33, 36, 39, 42, 45, 46, 46, 47, 47, 50, 52, 54, 55, 56, 58, 62, 63, 64, 68, 70, 73, 76, 77, 78, 78, 78, 84, 84, 84, 86, 86, 89, 90, 92, 92, 94, 98, 102, 102, 103, 106, 107, 302, 303, 303, 306, 307, 308, 309, 313, 315, 317, 320, 320, 321, 323, 326, 328, 335, 337, 338, 344, 826, 830, 830, 830, 832, 832, 833, 837, 846, 848, 860, 877, 906, 906, 906, 907], "highest_longitudinal_frequency_at_gamma_cm-1": 908, "frequencies_at_zone_boundary_cm-1": {"q = (0, 0, 1/2)": [11, 11, 20, 20, 36, 36, 37, 37, 38, 38, 42, 42, 48, 48, 52, 52, 54, 54, 58, 58, 58, 58, 59, 59, 67, 67, 73, 73, 76, 76, 81, 81, 84, 84, 85, 85, 90, 90, 90, 90, 98, 98, 100, 100, 104, 104, 116, 116, 302, 302, 305, 305, 308, 308, 314, 314, 316, 316, 321, 321, 322, 322, 327, 327, 334, 334, 343, 343, 828, 828, 830, 830, 832, 832, 842, 842, 855, 855, 879, 879, 906, 906, 907, 907], "q = (0, 1/2, 1/2)": [21, 21, 33, 33, 35, 35, 41, 41, 41, 41, 43, 43, 51, 51, 52, 52, 54, 54, 57, 57, 62, 62, 63, 63, 68, 68, 75, 75, 78, 78, 84, 84, 87, 87, 87, 87, 89, 89, 92, 92, 104, 104, 104, 104, 104, 104, 108, 108, 302, 302, 304, 304, 310, 310, 310, 310, 314, 314, 321, 321, 324, 324, 334, 334, 338, 338, 343, 343, 826, 826, 828, 828, 838, 838, 846, 846, 847, 847, 883, 883, 906, 906, 906, 906], "q = (1/2, 0, 0)": [23, 23, 28, 28, 32, 32, 41, 41, 41, 41, 46, 46, 47, 47, 53, 53, 56, 56, 57, 57, 60, 60, 66, 66, 73, 73, 75, 75, 75, 75, 75, 75, 82, 82, 83, 83, 89, 89, 90, 90, 92, 92, 100, 100, 106, 106, 117, 117, 304, 304, 305, 305, 305, 305, 315, 315, 316, 316, 318, 318, 323, 323, 328, 328, 333, 333, 337, 337, 827, 827, 831, 831, 831, 831, 842, 842, 865, 865, 877, 877, 906, 906, 908, 908], "q = (0, 1/2, 0)": [23, 23, 28, 28, 39, 39, 40, 40, 43, 43, 47, 47, 50, 50, 50, 50, 54, 54, 58, 58, 60, 60, 63, 63, 71, 71, 72, 72, 80, 80, 81, 81, 85, 85, 87, 87, 91, 91, 94, 94, 101, 101, 103, 103, 106, 106, 108, 108, 301, 301, 305, 305, 310, 310, 310, 310, 315, 315, 320, 320, 325, 325, 334, 334, 338, 338, 341, 341, 827, 827, 828, 828, 840, 840, 841, 841, 850, 850, 882, 882, 906, 906, 906, 906], "q = (1/2, 0, 1/2)": [28, 28, 30, 30, 33, 33, 33, 33, 40, 40, 47, 47, 50, 50, 51, 51, 58, 58, 59, 59, 63, 63, 66, 66, 68, 68, 72, 72, 76, 76, 78, 78, 80, 80, 84, 84, 90, 90, 92, 92, 94, 94, 100, 100, 108, 108, 111, 111, 304, 304, 304, 304, 307, 307, 313, 313, 316, 316, 319, 319, 323, 323, 328, 328, 333, 333, 335, 335, 830, 830, 831, 831, 831, 831, 839, 839, 867, 867, 874, 874, 906, 906, 908, 908], "q = (1/2, 1/2, 1/2)": [38, 38, 38, 38, 40, 40, 40, 40, 47, 47, 47, 47, 51, 51, 51, 51, 56, 56, 56, 56, 64, 64, 64, 64, 73, 73, 73, 73, 80, 80, 80, 80, 85, 85, 85, 85, 90, 90, 90, 90, 103, 103, 103, 103, 106, 106, 106, 106, 304, 304, 304, 304, 309, 309, 309, 309, 321, 321, 321, 321, 326, 326, 326, 326, 333, 333, 333, 333, 827, 827, 827, 827, 843, 843, 843, 843, 868, 868, 868, 868, 906, 906, 906, 906], "q = (1/2, 1/2, 0)": [38, 38, 38, 38, 41, 41, 41, 41, 47, 47, 47, 47, 52, 52, 52, 52, 59, 59, 59, 59, 64, 64, 64, 64, 70, 70, 70, 70, 78, 78, 78, 78, 85, 85, 85, 85, 90, 90, 90, 90, 102, 102, 102, 102, 108, 108, 108, 108, 305, 305, 305, 305, 312, 312, 312, 312, 317, 317, 317, 317, 327, 327, 327, 327, 333, 333, 333, 333, 827, 827, 827, 827, 845, 845, 845, 845, 865, 865, 865, 865, 906, 906, 906, 906]}, "dispersion_cm-1": {"(ζ, 0, 0)": {"ζ = 0": [0, 0, 0, 20, 23, 33, 33, 36, 39, 42, 45, 46, 46, 47, 47, 50, 52, 54, 55, 56, 57, 63, 63, 65, 68, 70, 73, 76, 77, 78, 78, 79, 84, 84, 84, 86, 86, 89, 90, 92, 93, 98, 101, 102, 102, 103, 107, 132, 302, 303, 303, 306, 307, 308, 309, 313, 315, 317, 320, 320, 322, 323, 326, 328, 337, 338, 343, 344, 826, 830, 830, 830, 832, 832, 833, 846, 848, 860, 877, 890, 906, 906, 906, 908], "ζ = 1/4*": [13, 16, 22, 28, 30, 32, 35, 40, 40, 42, 44, 44, 45, 49, 50, 52, 52, 54, 57, 57, 58, 63, 65, 66, 70, 72, 74, 75, 75, 76, 77, 77, 81, 82, 83, 86, 87, 90, 91, 92, 92, 96, 99, 102, 104, 106, 109, 127, 303, 303, 304, 306, 307, 307, 309, 315, 316, 317, 318, 320, 323, 324, 327, 328, 334, 337, 340, 341, 826, 829, 830, 831, 831, 832, 835, 846, 856, 864, 873, 887, 906, 906, 907, 908], "ζ = 1/2": [23, 23, 28, 28, 32, 32, 41, 41, 41, 41, 46, 46, 47, 47, 53, 53, 56, 56, 57, 57, 60, 60, 66, 66, 73, 73, 75, 75, 75, 75, 75, 75, 82, 82, 83, 83, 89, 89, 90, 90, 92, 92, 100, 100, 106, 106, 117, 117, 304, 304, 305, 305, 305, 305, 315, 315, 316, 316, 318, 318, 323, 323, 328, 328, 333, 333, 337, 337, 827, 827, 831, 831, 831, 831, 842, 842, 865, 865, 877, 877, 906, 906, 908, 908]}, "(0, ζ, 0)": {"ζ = 0": [0, 0, 0, 20, 23, 33, 33, 36, 39, 42, 46, 46, 47, 47, 49, 50, 52, 54, 55, 56, 59, 62, 63, 64, 68, 70, 73, 77, 78, 78, 79, 83, 84, 84, 84, 86, 86, 89, 90, 93, 94, 98, 102, 102, 103, 106, 107, 122, 302, 303, 303, 306, 307, 308, 309, 313, 315, 320, 320, 321, 323, 323, 326, 328, 335, 337, 338, 344, 826, 830, 830, 832, 832, 833, 837, 846, 848, 860, 877, 885, 906, 906, 906, 907], "ζ = 1/4*": [14, 18, 20, 29, 32, 35, 36, 39, 42, 46, 46, 47, 49, 49, 49, 51, 52, 53, 57, 59, 60, 61, 64, 65, 67, 68, 71, 72, 78, 78, 80, 84, 86, 86, 86, 86, 88, 89, 91, 92, 97, 99, 102, 103, 105, 105, 108, 116, 301, 304, 304, 307, 307, 310, 310, 312, 312, 318, 320, 321, 324, 326, 329, 330, 336, 338, 341, 343, 826, 828, 829, 830, 835, 838, 841, 844, 849, 855, 877, 885, 906, 906, 906, 906], "ζ = 1/2": [23, 23, 28, 28, 39, 39, 40, 40, 43, 43, 47, 47, 50, 50, 50, 50, 54, 54, 58, 58, 60, 60, 63, 63, 71, 71, 72, 72, 80, 80, 81, 81, 85, 85, 87, 87, 91, 91, 94, 94, 101, 101, 103, 103, 106, 106, 108, 108, 301, 301, 305, 305, 310, 310, 310, 310, 315, 315, 320, 320, 325, 325, 334, 334, 338, 338, 341, 341, 827, 827, 828, 828, 840, 840, 841, 841, 850, 850, 882, 882, 906, 906, 906, 906]}, "(0, 0, ζ)": {"ζ = 0": [0, 0, 0, 20, 23, 33, 33, 37, 39, 42, 45, 46, 46, 47, 47, 50, 52, 55, 56, 57, 57, 62, 63, 64, 68, 70, 73, 76, 77, 78, 79, 81, 84, 84, 84, 86, 89, 90, 92, 93, 94, 98, 98, 102, 102, 106, 107, 124, 302, 303, 303, 306, 307, 308, 309, 315, 315, 317, 320, 321, 323, 324, 326, 328, 335, 337, 339, 344, 826, 830, 830, 832, 832, 833, 837, 846, 848, 860, 877, 881, 906, 906, 907, 907], "ζ = 1/4*": [5, 11, 17, 20, 24, 34, 36, 36, 38, 40, 44, 46, 47, 48, 49, 51, 51, 55, 56, 58, 59, 61, 61, 63, 65, 70, 71, 75, 76, 77, 79, 82, 83, 83, 84, 86, 89, 90, 91, 91, 97, 98, 99, 102, 103, 106, 109, 121, 302, 303, 304, 306, 307, 308, 310, 315, 316, 317, 320, 321, 323, 323, 326, 328, 335, 335, 341, 344, 826, 830, 830, 831, 832, 832, 839, 844, 850, 859, 878, 880, 906, 906, 907, 907], "ζ = 1/2": [11, 11, 20, 20, 36, 36, 37, 37, 38, 38, 42, 42, 48, 48, 52, 52, 54, 54, 58, 58, 58, 58, 59, 59, 67, 67, 73, 73, 76, 76, 81, 81, 84, 84, 85, 85, 90, 90, 90, 90, 98, 98, 100, 100, 104, 104, 116, 116, 302, 302, 305, 305, 308, 308, 314, 314, 316, 316, 321, 321, 322, 322, 327, 327, 334, 334, 343, 343, 828, 828, 830, 830, 832, 832, 842, 842, 855, 855, 879, 879, 906, 906, 907, 907]}}, "density_of_states": {"bin_width_cm-1": 50, "percent_of_modes": [16, 33, 8, 0, 0, 0, 24, 0, 0, 0, 0, 0, 0, 0, 0, 0, 10, 5, 5]}, "mean_frequency_cm-1": 279, "mean_frequency_by_element_cm-1": {"Cs": 58, "Mo": 283, "O": 387}, "debye_temperature_of_the_mean_frequency_K": 534, "widest_gap_cm-1": 482, "branch_groups": [{"branches": 48, "range_cm-1": [0, 132], "kinetic_energy_percent": {"Cs": 50, "O": 35, "Mo": 15}}, {"branches": 20, "range_cm-1": [300, 344], "kinetic_energy_percent": {"O": 88, "Mo": 12}}, {"branches": 12, "range_cm-1": [826, 890], "kinetic_energy_percent": {"O": 79, "Mo": 21}}, {"branches": 4, "range_cm-1": [906, 908], "kinetic_energy_percent": {"O": 100}}], "zero_point_energy_meV_per_atom": 51.8, "vibrational_free_energy_meV_per_atom": {"50 K": 50, "100 K": 44, "200 K": 20, "298 K": -13, "600 K": -151, "1000 K": -390}, "vibrational_entropy_J_per_K_mol_atoms": {"50 K": 8.1, "100 K": 16.7, "200 K": 28.0, "298 K": 35.7, "600 K": 51.1, "1000 K": 63.2}, "isochoric_heat_capacity_J_per_K_mol_atoms": {"50 K": 10.4, "100 K": 14.4, "200 K": 18.2, "298 K": 20.3, "600 K": 23.2, "1000 K": 24.3}, "isochoric_specific_heat_at_298_K_J_per_g_K": 0.334, "mean_on_site_force_constant_N_per_m": {"Cs": 31, "Mo": 981, "O": 235}, "rms_displacement_along_one_axis_at_298_K_Å": {"Cs": 0.166, "Mo": 0.133, "O": 0.213}, "rms_displacement_along_one_axis_at_0_K_Å": {"Cs": 0.051, "Mo": 0.043, "O": 0.083}, "rms_displacement_by_axis_at_298_K_Å": {"Cs": {"a": 0.148, "b": 0.18, "c": 0.168}, "Mo": {"a": 0.125, "b": 0.143, "c": 0.131}, "O": {"a": 0.2, "b": 0.224, "c": 0.213}}}, "measured": ["Measured: standard entropy 248.32 J/(mol K).", "Measured: standard entropy 248.4 J/(mol K) (rhombic, 298 K)."], "structure": {"cell": {"a": 8.543, "b": 6.539, "c": 11.626}, "sites": [["Cs", "4c", 0.0101, 0.25, 0.2058], ["Cs", "4c", 0.3299, 0.25, 0.9152], ["Mo", "4c", 0.2745, 0.25, 0.5785], ["O", "4c", 0.206, 0.25, 0.4344], ["O", "4c", 0.4811, 0.25, 0.5811], ["O", "8d", 0.2028, 0.0281, 0.6482]], "relaxed_in": "r²SCAN", "starting_structure": "a calculated one from the Materials Project"}, "ground_state": {"method": "r²SCAN", "program": "dft", "energy_above_hull_meV_per_atom": 0, "magnetic_order": "none"}, "notes_on_the_results": {"notes": ["The zone's boundary is listed only where a wave doubles the cell. The softest mode there has 57% of its kinetic energy on Cs, 23% on O and 21% on Mo, and moves the atoms mostly along b. O moves furthest."]}, "run_times": {"this_property": ["r²SCAN single point (28 atoms, 32 k-points): 38 s on 4 vCPUs (AMD EPYC).", "r²SCAN single point, 109 runs: from 14 s (28 atoms, 32 k-points) to 38 s (56 atoms, 16 k-points) on 16 vCPUs (AMD EPYC), summing to 49 min.", "r²SCAN DFPT permittivity and Born charges with their ground state (28 atoms, 18 k-points, further k-points of its own for the field's response): 23 s on 16 vCPUs (AMD EPYC).", "phonopy, phonon spectrum and thermal properties from given force constants (28 atoms): 5 s on 4 vCPUs (AMD EPYC).", "phonopy, phonon density of states from given force constants (28 atoms): 3 s on 4 vCPUs (AMD EPYC).", "phonopy, phonon dispersion from given force constants (28 atoms): 3 s on 4 vCPUs (AMD EPYC).", "Together these used 13 vCPU-hours."]}}